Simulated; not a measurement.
{"formula": "La3Cu2Zn", "space_group": "Cmmm", "property": "optical response and colour of a metal", "method": {"name": "r²SCAN", "program": "dft", "known_error": "In our tests on 21 metals, its reflectance near 633 nm missed the measured one by 4 percentage points in the median, but by 19 to 28 in copper, TiN and AuAl₂, and in an earlier test by 38 in VN."}, "notes": ["The spectrum is that of independent particles, without local fields or spin–orbit coupling. The free electrons' damping isn't calculated, but taken as 0.1 eV. The transitions between bands are smeared by 0.1 eV, and their lifetimes, which would smooth peaks and dips, are left out.", "A reflectance is a flat surface's at normal incidence, and the colour is that of its mirror reflection in daylight. They and ε are means over polarisations. The film is free-standing and has that mean ε, and the sunlight is AM1.5G. The sphere is far smaller than the wavelength, and a value for a range is a mean over photon energy. The dip is the lowest clear local minimum from 390 to 750 nm, and its place is only rough.", "r²SCAN puts the filled d bands of Cu too high, so any transitions from them begin too low, in a true metal by some tenths of an eV. r²SCAN misplaces the f levels of La, so the transitions from or to them are unreliable.", "The lowest plasmon is taken as the first energy at which ε₁ rises through zero with an ε₂ under 2, or under 5 if that zero is sharp. The strongest peak of energy loss can lie far higher. Over 8 eV ε₁ often grazes zero, so the plasmon can be many eV wide, and another zero could have counted. Its energy hasn't been tested against measurement."], "structure": {"cell": {"a": 5.202, "b": 15.533, "c": 3.703}, "sites": [["La", "2a", 0, 0, 0], ["La", "4i", 0, 0.3273, 0], ["Cu", "4j", 0, 0.1582, 0.5], ["Zn", "2c", 0.5, 0, 0.5]], "relaxed_in": "r²SCAN", "starting_structure": "a calculated one from the Alexandria database"}, "values": {"unscreened_plasma_energy_of_free_electrons_eV": 4.39, "least_unscreened_plasma_energy_over_polarisations_eV": 4.2, "polarisation_of_plasmon_and_onset": "none, as they are those of the mean ε", "lowest_plasmon_eV": 11.56, "interband_onset_eV": null, "reflectance_percent": {"450 nm": 55, "550 nm": 56, "633 nm": 55, "650 nm": 54}, "permittivity_at_633_nm": {"ε1": -2.3, "ε2": 18}, "dip_in_reflectance": {"wavelength_nm": 670, "reflectance_percent": 54}, "interband_ε2": {"0.5 eV": 58, "0.75 eV": 34, "1 eV": 24, "1.25 eV": 21, "1.5 eV": 20, "2 eV": 18, "3 eV": 8.7, "5 eV": 6.7}, "plasmonic_quality_−ε1/ε2_at_633_nm": 0.13, "colour_CIELAB": {"L*": 80, "a*": -3, "b*": 2, "C*": 4}, "sunlight_absorbed_by_an_opaque_piece_percent": 39, "daylight_through_a_10_nm_film_percent": 26, "width_of_hyperbolic_range_eV": 0.0, "absorption_of_a_small_sphere_in_water_um2_per_um3": {"400 to 700 nm": 21, "700 to 1350 nm": 6.6}, "mean_interband_ε2_from_800_to_2500_nm": 29}, "ground_state": {"method": "r²SCAN", "program": "dft", "energy_above_hull_meV_per_atom": 38, "magnetic_order": "none"}, "notes_on_the_results": {"notes": ["The free electrons' plasma energy is 4.39 eV (4.5 along a, 4.2 along b and 4.5 along c). The mean ε₁ first rises through zero at 4.03 eV, but with an ε₂ of 6.9 that is too damped to count as a plasmon. The lowest zero that is sharp, or has little loss, is the plasmon at 11.56 eV.", "Up to 8 eV, the mean ε₂ of the transitions between bands has a local peak of 9.2 at 4.5 eV. It is already over 1 at 0.3 eV, the lowest energy that is looked at, so no onset is given. A clear window, in which it stays under 1 just above the plasmon, is looked for only where the plasmon lies under 5 eV.", "Between 0.5 and 5 eV, a small sphere of it in water absorbs with its most prominent peak at 3.88 eV, where its cross-section for each volume is 54 μm² per μm³ and ε is −1.5 + 6.7i for the polarisation that absorbs most. By 5 eV that cross-section has risen further, to 77. The sphere's plasmon needs ε₁ near −3.5 and a small ε₂.", "From 4.00 eV to 4.07 eV, ε₁ is negative for one polarisation and positive for another. But to count as hyperbolic it has to be larger in size than ε₂ in both, and no such range is 0.05 eV wide. Within that stretch it comes nearest at 4.03 eV, where ε is 0.33 + 6.7i along a, −0.15 + 7.3i along b and −0.27 + 6.7i along c."]}, "run_times": {"this_property": ["r²SCAN single point with independent-particle optics (6 atoms, 384 k-points, 192-point k-mesh for the optics, 122 bands, k·p interpolation between the k-points): 72 s on 4 vCPUs (AMD EPYC)."]}}